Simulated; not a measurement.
{"formula": "Ba2AgO3", "space_group": "Immm", "property": "Bader charges", "method": {"name": "r²SCAN, with Bader's analysis of the density", "program": "our DFT code", "known_error": "In our tests on over 100 crystals, our DFT code's and VASP's mean charges of an element differed by 0.01 e in the median, and by about 0.3 e at most, in perchlorates, where our DFT code's match a calculation with all the electrons."}, "notes": ["Sites are numbered by element in the order of the structure's list, and are given only where an element's atoms differ by 0.05 e or more.", "A Bader charge is not an oxidation state: in a salt it's usually smaller, and in an alloy it also counts how the atoms share the space.", "Our own script averages the atoms' charges, and gives any maximum of the density on a bond between two like atoms of a non-metal or metalloid to those atoms.", "The remaining notes are on the crystal's structure and ground state.", "r²SCAN can choose the wrong magnetic order, or give one to a crystal that really has none."], "caution": "The crystal's structure or ground state is in some doubt; see the notes after the results.", "structure": {"cell": {"a": 3.748, "b": 4.305, "c": 13.519}, "sites": [["Ag", "2a", 0, 0, 0], ["Ba", "4i", 0, 0, 0.3527], ["O", "2d", 0.5, 0, 0.5], ["O", "4i", 0, 0, 0.1577]], "relaxed_in": "r²SCAN", "starting_structure": "a calculated one, made by putting other elements into a structure from the Materials Project or the Crystallography Open Database and relaxing it with the learned potential PET-OMat"}, "values": {"mean_charges_e": {"Ag": 0.74, "Ba": 1.52, "O": -1.26}, "charges_of_unlike_sites_e": {"O1": -1.19, "O2": -1.3}, "mean_basin_volumes_Å3": {"Ag": 17.8, "Ba": 23.7, "O": 14.6}}, "ground_state": {"method": "r²SCAN", "program": "our DFT code", "energy_above_hull_meV_per_atom": 0, "magnetic_order": "antiferromagnetic"}, "notes_on_the_results": {"notes": ["The remaining notes are on the crystal's structure and ground state.", "In r²SCAN, a gap as narrow as this crystal's is often half the real one, or less."]}, "run_times": {"this_property": ["Our DFT code, r²SCAN single point with Bader charges (12 atoms, 480 k-points, spin-polarised): 58 s on 16 vCPUs (AMD EPYC)."]}}